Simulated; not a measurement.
{"formula": "ScAgIn2", "space_group": "P4/mmm", "property": "optical response and colour of a metal", "method": {"name": "r²SCAN", "program": "dft", "known_error": "In our tests on 21 metals, its reflectance near 633 nm missed the measured one by 4 percentage points in the median, but by 19 to 28 in copper, TiN and AuAl₂, and in an earlier test by 38 in VN."}, "notes": ["The spectrum is that of independent particles, without local fields or spin–orbit coupling. The free electrons' damping isn't calculated, but taken as 0.1 eV. The transitions between bands are smeared by 0.1 eV, and their lifetimes, which would smooth peaks and dips, are left out.", "A reflectance is a flat surface's at normal incidence, and the colour is that of its mirror reflection in daylight. They and ε are means over polarisations. The film is free-standing and has that mean ε, and the sunlight is AM1.5G. The sphere is far smaller than the wavelength, and a value for a range is a mean over photon energy. The dip is the lowest clear local minimum from 390 to 750 nm, and its place is only rough.", "r²SCAN puts the filled d bands of Ag too high, so any transitions from them begin too low, in a true metal by some tenths of an eV.", "The lowest plasmon is taken as the first energy at which ε₁ rises through zero with an ε₂ under 2, or under 5 if that zero is sharp. The strongest peak of energy loss can lie far higher. Over 8 eV ε₁ often grazes zero, so the plasmon can be many eV wide, and another zero could have counted. Its energy hasn't been tested against measurement."], "values": {"unscreened_plasma_energy_of_free_electrons_eV": 5.75, "least_unscreened_plasma_energy_over_polarisations_eV": 5.48, "polarisation_of_plasmon_and_onset": "none, as they are those of the mean ε", "lowest_plasmon_eV": 11.8, "interband_onset_eV": null, "reflectance_percent": {"450 nm": 50, "550 nm": 57, "633 nm": 57, "650 nm": 57}, "permittivity_at_633_nm": {"ε1": -2.8, "ε2": 22}, "dip_in_reflectance": {"wavelength_nm": 400, "reflectance_percent": 48}, "interband_ε2": {"0.5 eV": 29, "0.75 eV": 34, "1 eV": 24, "1.25 eV": 21, "1.5 eV": 19, "2 eV": 21, "3 eV": 13, "5 eV": 7.7}, "plasmonic_quality_−ε1/ε2_at_633_nm": 0.13, "colour_CIELAB": {"L*": 80, "a*": -2, "b*": 6, "C*": 7}, "sunlight_absorbed_by_an_opaque_piece_percent": 39, "daylight_through_a_10_nm_film_percent": 24, "width_of_hyperbolic_range_eV": 0.0, "absorption_of_a_small_sphere_in_water_um2_per_um3": {"400 to 700 nm": 16, "700 to 1350 nm": 6.4}, "mean_interband_ε2_from_800_to_2500_nm": 26}, "structure": {"cell": {"a": 4.415, "c": 4.309}, "sites": [["Sc", "1a", 0, 0, 0], ["Ag", "1c", 0.5, 0.5, 0], ["In", "2e", 0, 0.5, 0.5]], "relaxed_in": "r²SCAN", "starting_structure": "a calculated one from the Alexandria database"}, "ground_state": {"method": "r²SCAN", "program": "dft", "energy_above_hull_meV_per_atom": 29, "magnetic_order": "none"}, "notes_on_the_results": {"notes": ["The free electrons' plasma energy is 5.75 eV (5.9 across c and 5.5 along c). With the transitions between bands, the lowest plasmon lies at 11.80 eV, where the mean ε₁ rises through zero and ε₂, with the free electrons' part, is 0.55.", "Up to 8 eV, the mean ε₂ of the transitions between bands has a local peak of 35 at 0.7 eV. It is already over 1 at 0.3 eV, the lowest energy that is looked at, so no onset is given. A clear window, in which it stays under 1 just above the plasmon, is looked for only where the plasmon lies under 5 eV.", "At 633 nm, by axis, ε is −5.1 + 23i across c and 2.0 + 19i along c. Depending on the polarisation, it reflects 60% across c and 51% along c, a contrast of 9 points.", "The absorption of a small sphere of it in water has no strong, clear peak between 0.5 and 5 eV, but rises to 69 μm² per μm³ by 5 eV. The sphere's plasmon needs ε₁ near −3.5 and a small ε₂.", "From 2.68 eV to 3.88 eV, ε₁ is negative for one polarisation and positive for another, and that is the widest of several such stretches. But to count as hyperbolic it has to be larger in size than ε₂ in both, and no such range is 0.05 eV wide. Within that stretch it comes nearest at 3.40 eV, where ε is −3.0 + 14i across c and 1.2 + 13i along c."]}, "run_times": {"this_property": ["r²SCAN single point with independent-particle optics (4 atoms, 686 k-points, 60 bands, k·p interpolation between the k-points): 37 s on 4 vCPUs (AMD EPYC)."]}}